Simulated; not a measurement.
{"molecule": "LaCl3(PMe3)", "what": "How trichloro(trimethylphosphine)lanthanum ionises, takes up an electron and breaks into ions, in the gas", "formula": "C3H9Cl3LaP", "ligands": {"PMe3": "trimethylphosphine"}, "about": "Each species is calculated as one molecule in vacuum, in its lowest form found. Molecules are chosen to fill series, and some have never been made.", "series": ["The ions of MCl3(PMe3), in the gas", "The ions of LaCl3L (L neutral), in the gas", "Ions by the loss of Cl from MCl3(PMe3), in the gas", "Ions by the loss of Cl from LaCl3L (L neutral), in the gas", "Ions by the loss of PMe3 from MCl3(PMe3), in the gas", "Ions by the loss of L from LaCl3L (L neutral), in the gas"], "method": {"program": "PySCF 2.15.1, with density fitting. Our own code converges most of its orbitals, by direct minimisation, moves the atoms, and does some of its sums in a faster order.", "structures": "Relaxed in ωB97X-D3(BJ) and def2-TZVP (def2-SVP on C and H past 12 atoms), with core potentials beyond Kr, and with diffuse s and p functions for an anion. Differences of its forces gave the harmonic vibrations. Hirshfeld's charges and spins rest on spherical, spin-restricted Hartree–Fock atoms in their ground configurations, with fractional fillings.", "search": "A neutral's shapes, conformers and spins were searched with the learned potential OrbMol-v2, and then with DFT. Each ion was relaxed in its likely spins, first in def2-SVP, from the neutral's structure, from forms that the potential proposed and, with up to 8 atoms, from stretched and bent ones. It's the lowest form that any start reached, even if its bonds changed. Other isomers weren't searched for, and may lie lower.", "energies": "Differences of single points on those structures, with all electrons and scalar relativity (X2C), in x2c-TZVPPall with diffuse s, p and d functions (on H, x2c-TZVPall with a diffuse s). Each electronic state is the lowest found in ωB97X-D3(BJ), and the other methods start from it. Open shells are unrestricted, and so is a singlet where that was found to lower it. The main method is ωB97M-V, whose VV10 term is added after convergence, and B2GP-PLYP is a double hybrid. Each species has the spin that is lowest in ωB97M-V, unless all three other functionals put another lower. PBE0, and r²SCAN more so, tend to spread a hole or an extra electron too widely, which makes such ions too stable. An anion counts only if it holds its electron, in ωB97M-V and at its own structure, since the energy of one that doesn't depends on the basis.", "shared_terms": "Every method's value includes the same spin–orbit shift, from two-component X2C with Boettger's screening, in a split-valence basis, with 30% exact and 70% non-collinear Slater exchange, whose spin part is scaled where a transition metal's spin would otherwise change. In tests that scaling itself lowered a state by up to 0.14 eV (2% of an ionisation energy), and which states had it isn't recorded. The shift can also miss much of a degenerate level's lowering, which matters most in small radicals of heavy metals. Adiabatic values and thresholds are for 0 K, with the same unscaled zero-point energies. Vertical ones have none. An affinity is positive where the anion lies below the neutral.", "neutrals_whose_search_was_refined_in_PBE0-D3(BJ)_in_dft": ["LaCl3(PMe3)", "LaCl3", "PMe3"]}, "checks_against_measurements": ["On 24 measured vertical ionisation energies of transition metals' compounds (d⁰ and d¹⁰ halides and oxides, metallocenes and two carbonyls), ωB97M-V is off by a mean of 0.22 eV (2.3%), which passes the limit of 5% that was set beforehand, as do its trends. It had no case like this one, so this counts as unchecked.", "On 23 measured adiabatic ionisation energies of transition metals' compounds (small oxides, carbonyls, Cp compounds and three monofluorides), ωB97M-V is off by a mean of 0.22 eV (2.9%), which passes the limit of 5% that was set beforehand, as do its trends. It had no case like this one, so this counts as unchecked.", "On 36 measured adiabatic electron affinities of transition metals' compounds (mostly oxides and carbonyls, with only two halides), ωB97M-V is off by a mean of 0.20 eV (9.8%), which passes the limit of 12% that was set beforehand, as do its trends. It had no case like this one, so this counts as unchecked.", "On 14 measured vertical detachment energies (two thirds of them of metal halides' closed-shell anions), ωB97M-V is off by a mean of 0.13 eV (2.7%), but that is too few to judge. It gave no value for 1 more. Its mean signed error is -2.0%, and its largest is 0.22 eV. Its differences between related molecules are 17% off, and 5 of the 5 that are clearly not zero have the right sign. The other methods' mean errors are PBE0-D3(BJ) 11.1% on 14, r²SCAN-D4 15.0% on 14, B2GP-PLYP-D3(BJ) 5.4% on 14, CCSD(T) 1.2% on 14.", "On 16 measured thresholds of dissociative ionisation (of halomethanes, three hydrides and three carbonyls), ωB97M-V is off by a mean of 0.25 eV (2.1%), which passes the limit of 3% that was set beforehand, as do its trends. It had no case like this one, so this counts as unchecked.", "Vertical affinities and the other thresholds have no check of their own."], "check_of_the_search": "120 of these molecules, of up to 25 atoms, were drawn at random and calculated again from other starts, with twice the search. Of 63 main-group ones, 59 kept their ionisation energies and adiabatic affinity within 0.05 eV (about 0.5% of an ionisation energy), and in 1 a value changed by over 0.2 eV or only one search found the ion. Of 57 with a transition metal, 54 kept their ionisation energies and adiabatic affinity within 0.05 eV (about 0.5% of an ionisation energy), and in none a value changed by over 0.2 eV or only one search found the ion.", "check_in_a_second_code": "Psi4 1.11 repeated ωB97M-V's single points for 56 small molecules drawn at random, from its own first guess and with no search for the electronic state. Of 99 adiabatic ionisation energies and affinities, 88 agree within 0.02 eV (about 0.2% of an ionisation energy, or 1% of an affinity), and 9 differ by over 0.1 eV. In 8 of those Psi4's total energies are the higher, as they would be if it stopped in a higher state. The median difference is 0.3 meV. ", "doubts": ["Some of these results are doubtful; see the notes after them."], "ionisation": {"vertical_ionisation_energy": {"eV": {"ωB97M-V": 9.66, "PBE0-D3(BJ)": 9.37, "r²SCAN-D4": 9.13, "B2GP-PLYP-D3(BJ)": 9.62}, "agreement": "They agree on its sign, and span 0.53 eV (5% of ωB97M-V's).", "of_which_eV": {"spin–orbit": 0.0}}, "adiabatic_ionisation_energy": {"eV": {"ωB97M-V": 8.25, "PBE0-D3(BJ)": 8.09, "r²SCAN-D4": 7.97, "B2GP-PLYP-D3(BJ)": 8.28}, "agreement": "They agree on its sign, and span 0.31 eV (4% of ωB97M-V's).", "of_which_eV": {"zero-point": -0.01, "spin–orbit": 0.02}}, "the_ion's_relaxation_from_the_neutral's_structure_in_ωB97M-V_eV": -1.43, "the_orbital_that_is_emptied_in_ωB97M-V": {"percent_on": {"P 3p": 48, "Cl 3p": 11, "C 2p": 10, "La 5d": 9, "H 1s": 9, "P 3s": 6}, "rms_radius_Å": 2.1, "without_that_electron_it_is_a": "doublet"}}, "attachment": {"vertical_electron_affinity": {"eV": {"ωB97M-V": 0.14, "PBE0-D3(BJ)": 0.27, "r²SCAN-D4": 0.28, "B2GP-PLYP-D3(BJ)": 0.22}, "agreement": "They agree on its sign, and span 0.14 eV (100% of ωB97M-V's).", "of_which_eV": {"spin–orbit": 0.0}}, "adiabatic_electron_affinity": {"eV": {"ωB97M-V": 0.67, "PBE0-D3(BJ)": 0.72, "r²SCAN-D4": 0.78, "B2GP-PLYP-D3(BJ)": 0.7}, "agreement": "They agree on its sign, and span 0.11 eV (16% of ωB97M-V's).", "of_which_eV": {"zero-point": 0.02, "spin–orbit": -0.02}}, "anion's_vertical_detachment_energy": {"eV": {"ωB97M-V": 1.07, "PBE0-D3(BJ)": 1.19, "r²SCAN-D4": 1.22, "B2GP-PLYP-D3(BJ)": 1.16}, "agreement": "They agree on its sign, and span 0.15 eV (14% of ωB97M-V's).", "of_which_eV": {"spin–orbit": 0.0}}, "the_ion's_relaxation_from_the_neutral's_structure_in_ωB97M-V_eV": -0.53, "the_extra_electron's_orbital_in_the_relaxed_anion_in_ωB97M-V": {"percent_on": {"La 5d": 52, "La 6s": 27, "beyond the free atoms' filled and partly filled shells": 13}, "rms_radius_Å": 2.4, "without_that_electron_it_is_a": "singlet"}}, "breaking": {"a_threshold_is": "The least energy that an electron has to bring, for two parts at rest in their lowest forms. An ion can appear later than that, since no barrier or rate of breaking is calculated, and attachment happens only at the molecule's resonances, which aren't calculated either. A negative threshold means that the step gives out energy. To break a bond into neutrals or an ion pair, an electron usually has to excite the molecule first, which can take several eV more than the energy given. Only the breaks that are listed were calculated, and another, such as one within a ligand or the loss of H2 or HX, may need less.", "breaks": [{"parts": [{"species": "LaCl2(PMe3)", "name": "dichloro(trimethylphosphine)lanthanum", "spins": {"LaCl2(PMe3)": "doublet", "LaCl2(PMe3)⁺": "singlet", "LaCl2(PMe3)⁻": "triplet"}, "in_ωB97M-V_eV": {"adiabatic ionisation energy": 4.86, "adiabatic electron affinity": 0.62}}, {"species": "Cl", "name": "chlorine atom", "spins": {"Cl": "doublet", "Cl⁺": "triplet", "Cl⁻": "singlet"}, "in_ωB97M-V_eV": {"adiabatic ionisation energy": 12.99, "adiabatic electron affinity": 3.59}}], "thresholds": [{"bond dissociation energy at 0 K": "LaCl3(PMe3) → LaCl2(PMe3) + Cl", "eV": {"ωB97M-V": 5.7, "PBE0-D3(BJ)": 5.55, "r²SCAN-D4": 5.54, "B2GP-PLYP-D3(BJ)": 5.68}, "agreement": "They agree on its sign, and span 0.16 eV (3% of ωB97M-V's).", "of_which_eV": {"zero-point": -0.03, "spin–orbit": -0.05}}, {"dissociative ionisation": "e⁻ + LaCl3(PMe3) → LaCl2(PMe3)⁺ + Cl + 2 e⁻", "eV": {"ωB97M-V": 10.56, "PBE0-D3(BJ)": 10.45, "r²SCAN-D4": 10.48, "B2GP-PLYP-D3(BJ)": 10.57}, "agreement": "They agree on its sign, and span 0.12 eV (1% of ωB97M-V's).", "of_which_eV": {"zero-point": -0.02, "spin–orbit": -0.03}, "dissociation_energy_of_LaCl3(PMe3)⁺_into_these_in_ωB97M-V_eV": 2.31}, {"dissociative ionisation": "e⁻ + LaCl3(PMe3) → LaCl2(PMe3) + Cl⁺ + 2 e⁻", "eV": {"ωB97M-V": 18.69, "PBE0-D3(BJ)": 18.52, "r²SCAN-D4": 18.56, "B2GP-PLYP-D3(BJ)": 18.56}, "agreement": "They agree on its sign, and span 0.17 eV (1% of ωB97M-V's).", "of_which_eV": {"zero-point": -0.03, "spin–orbit": -0.02}, "dissociation_energy_of_LaCl3(PMe3)⁺_into_these_in_ωB97M-V_eV": 10.44}, {"dissociative attachment": "e⁻ + LaCl3(PMe3) → LaCl2(PMe3)⁻ + Cl", "eV": {"ωB97M-V": 5.08, "PBE0-D3(BJ)": 4.84, "r²SCAN-D4": 4.79, "B2GP-PLYP-D3(BJ)": 5.02}, "agreement": "They agree on its sign, and span 0.29 eV (6% of ωB97M-V's).", "of_which_eV": {"zero-point": -0.05, "spin–orbit": -0.04}, "dissociation_energy_of_LaCl3(PMe3)⁻_into_these_in_ωB97M-V_eV": 5.75}, {"dissociative attachment": "e⁻ + LaCl3(PMe3) → LaCl2(PMe3) + Cl⁻", "eV": {"ωB97M-V": 2.11, "PBE0-D3(BJ)": 2.03, "r²SCAN-D4": 1.96, "B2GP-PLYP-D3(BJ)": 2.17}, "agreement": "They agree on its sign, and span 0.21 eV (10% of ωB97M-V's).", "of_which_eV": {"zero-point": -0.03, "spin–orbit": -0.01}, "dissociation_energy_of_LaCl3(PMe3)⁻_into_these_in_ωB97M-V_eV": 2.78}, {"ion pair": "e⁻ + LaCl3(PMe3) → LaCl2(PMe3)⁺ + Cl⁻ + e⁻", "eV": {"ωB97M-V": 6.97, "PBE0-D3(BJ)": 6.93, "r²SCAN-D4": 6.91, "B2GP-PLYP-D3(BJ)": 7.06}, "agreement": "They agree on its sign, and span 0.15 eV (2% of ωB97M-V's).", "of_which_eV": {"zero-point": -0.02, "spin–orbit": 0.01}}]}, {"parts": [{"species": "LaCl3", "name": "lanthanum trichloride", "spins": {"LaCl3": "singlet", "LaCl3⁺": "doublet", "LaCl3⁻": "doublet"}, "in_ωB97M-V_eV": {"adiabatic ionisation energy": 10.12, "adiabatic electron affinity": 1.35}}, {"species": "PMe3", "name": "trimethylphosphine", "spins": {"PMe3": "singlet", "PMe3⁺": "doublet"}, "in_ωB97M-V_eV": {"adiabatic ionisation energy": 7.79}, "notes": ["No form of PMe3⁻ was found that holds its electron and lies less than 1 eV above PMe3, in ωB97X-D3(BJ) and without zero-point energy."]}], "thresholds": [{"bond dissociation energy at 0 K": "LaCl3(PMe3) → LaCl3 + PMe3", "eV": {"ωB97M-V": 1.22, "PBE0-D3(BJ)": 1.33, "r²SCAN-D4": 1.26, "B2GP-PLYP-D3(BJ)": 1.44}, "agreement": "They agree on its sign, and span 0.22 eV (18% of ωB97M-V's).", "of_which_eV": {"zero-point": -0.05, "spin–orbit": 0.01}}, {"dissociative ionisation": "e⁻ + LaCl3(PMe3) → LaCl3⁺ + PMe3 + 2 e⁻", "eV": {"ωB97M-V": 11.35, "PBE0-D3(BJ)": 11.28, "r²SCAN-D4": 11.13, "B2GP-PLYP-D3(BJ)": 11.55}, "agreement": "They agree on its sign, and span 0.42 eV (4% of ωB97M-V's).", "of_which_eV": {"zero-point": -0.04, "spin–orbit": 0.0}, "dissociation_energy_of_LaCl3(PMe3)⁺_into_these_in_ωB97M-V_eV": 3.1}, {"dissociative ionisation": "e⁻ + LaCl3(PMe3) → LaCl3 + PMe3⁺ + 2 e⁻", "eV": {"ωB97M-V": 9.02, "PBE0-D3(BJ)": 8.91, "r²SCAN-D4": 8.77, "B2GP-PLYP-D3(BJ)": 9.12}, "agreement": "They agree on its sign, and span 0.35 eV (4% of ωB97M-V's).", "of_which_eV": {"zero-point": -0.06, "spin–orbit": 0.01}, "dissociation_energy_of_LaCl3(PMe3)⁺_into_these_in_ωB97M-V_eV": 0.77}, {"dissociative attachment": "e⁻ + LaCl3(PMe3) → LaCl3⁻ + PMe3", "eV": {"ωB97M-V": -0.13, "PBE0-D3(BJ)": -0.12, "r²SCAN-D4": -0.24, "B2GP-PLYP-D3(BJ)": -0.03}, "agreement": "They leave its sign open, as one is within 0.05 eV of zero, and span 0.21 eV (162% of ωB97M-V's).", "of_which_eV": {"zero-point": -0.06, "spin–orbit": 0.02}, "dissociation_energy_of_LaCl3(PMe3)⁻_into_these_in_ωB97M-V_eV": 0.54}, {"ion pair": "e⁻ + LaCl3(PMe3) → LaCl3⁻ + PMe3⁺ + e⁻", "eV": {"ωB97M-V": 7.66, "PBE0-D3(BJ)": 7.45, "r²SCAN-D4": 7.28, "B2GP-PLYP-D3(BJ)": 7.65}, "agreement": "They agree on its sign, and span 0.38 eV (5% of ωB97M-V's).", "of_which_eV": {"zero-point": -0.07, "spin–orbit": 0.02}}]}], "notes": ["In ωB97M-V the lowest dissociative ionisation here is e⁻ + LaCl3(PMe3) → LaCl3 + PMe3⁺ + 2 e⁻, at 9.02 eV. It's the lowest in the other methods too.", "In ωB97M-V the lowest dissociative attachment here is e⁻ + LaCl3(PMe3) → LaCl3⁻ + PMe3, at -0.13 eV. It's the lowest in the other methods too."]}, "structures": [{"species": "LaCl3(PMe3)", "spin": "singlet", "in_ωB97X-D3(BJ)": {"parts": [{"part": "La", "count": 1, "Hirshfeld_charge_e": 0.72}, {"part": "Cl", "count": 3, "distances_Å": {"La–Cl": 2.628}, "Hirshfeld_charge_e": -0.35}, {"part": "PMe3", "count": 1, "distances_Å": {"La–P": 2.916}, "Hirshfeld_charge_e": 0.33}], "angles_degrees": {"Cl–La–Cl": [119], "Cl–La–P": [83, 84, 85]}, "zero_point_energy_eV": 3.21, "atoms_Å": "La 0.000 0.000 0.000; Cl 0.773 2.493 0.309; Cl -0.528 -0.873 -2.421; Cl 0.562 -1.750 1.876; C 3.976 0.086 0.516; P 2.785 -0.391 -0.769; C 3.274 0.569 -2.231; C 3.212 -2.108 -1.178; H 3.788 -0.514 1.418; H 3.825 1.146 0.766; H 5.013 -0.069 0.180; H 3.112 1.638 -2.024; H 2.635 0.280 -3.078; H 4.330 0.400 -2.490; H 4.270 -2.202 -1.468; H 2.573 -2.448 -2.006; H 3.012 -2.743 -0.303"}}, {"species": "LaCl3(PMe3)⁺", "spin": "doublet", "⟨S²⟩_in_ωB97M-V": 0.75, "starts_relaxed": {"by the learned potential": 20, "by DFT": 2}, "in_ωB97X-D3(BJ)": {"parts": [{"part": "La", "count": 1, "Hirshfeld_charge_e": 0.96, "Hirshfeld_spin": 0.04}, {"part": "Cl", "count": 3, "distances_Å": {"La–Cl": 2.579}, "Hirshfeld_charge_e": -0.25, "Hirshfeld_spin": 0.05}, {"part": "PMe3", "count": 1, "distances_Å": {"La–P": 3.433}, "Hirshfeld_charge_e": 0.79, "Hirshfeld_spin": 0.8}], "angles_degrees": {"Cl–La–Cl": [102, 103], "Cl–La–P": [64, 65]}, "zero_point_energy_eV": 3.204, "atoms_Å": "La 0.000 0.000 0.000; Cl -1.848 -0.092 -1.796; Cl 0.105 -2.440 0.837; Cl 2.139 0.190 -1.430; C 1.911 -3.310 -2.068; P 0.401 -2.412 -2.410; C 0.499 -1.603 -4.005; C -1.011 -3.512 -2.354; H 2.043 -4.068 -2.859; H 2.762 -2.617 -2.072; H 1.835 -3.803 -1.090; H 1.365 -0.929 -4.025; H -0.423 -1.035 -4.188; H 0.614 -2.384 -4.775; H -1.930 -2.944 -2.551; H -1.070 -3.990 -1.367; H -0.874 -4.281 -3.134"}}, {"species": "LaCl3(PMe3)⁻", "spin": "doublet", "⟨S²⟩_in_ωB97M-V": 0.75, "starts_relaxed": {"by the learned potential": 20, "by DFT": 3}, "in_ωB97X-D3(BJ)": {"parts": [{"part": "La", "count": 1, "Hirshfeld_charge_e": 0.24, "Hirshfeld_spin": 0.8}, {"part": "Cl", "count": 1, "distances_Å": {"La–Cl": 2.709}, "Hirshfeld_charge_e": -0.45, "Hirshfeld_spin": 0.02}, {"part": "Cl", "count": 2, "distances_Å": {"La–Cl": 2.711}, "Hirshfeld_charge_e": -0.4, "Hirshfeld_spin": 0.01}, {"part": "PMe3", "count": 1, "distances_Å": {"La–P": 3.013}, "Hirshfeld_charge_e": 0.0, "Hirshfeld_spin": 0.15}], "angles_degrees": {"Cl–La–Cl": [113, 118], "Cl–La–P": [74, 75, 162]}, "zero_point_energy_eV": 3.192, "atoms_Å": "La 0.000 0.000 0.000; Cl -0.994 2.248 1.139; Cl -0.228 -2.177 1.600; Cl 2.360 0.411 -1.270; C 1.851 -3.330 -1.332; P 0.354 -2.387 -1.805; C 0.646 -2.126 -3.590; C -0.912 -3.706 -1.801; H 2.006 -4.212 -1.976; H 2.721 -2.660 -1.404; H 1.744 -3.649 -0.285; H 1.475 -1.410 -3.700; H -0.252 -1.680 -4.042; H 0.894 -3.066 -4.110; H -1.855 -3.304 -2.199; H -1.083 -4.012 -0.758; H -0.600 -4.578 -2.399"}}], "notes_on_the_results": {"doubts": ["The singlet of LaCl2(PMe3)⁻ lies too close to its triplet to be sure of its spin."]}, "run_times": ["ωB97X-D3(BJ) relaxations of a neutral species, with its vibrations, and its single points in four functionals and with spin–orbit coupling, and its ions at that structure, its Hartree–Fock orbitals and its dipole in small fields, in PySCF, 2 runs (16 to 17 atoms): 1,995 to 2,780 s each on 8 vCPUs (AMD EPYC).", "search over the ions' shapes, conformers and spins, with the learned potential OrbMol-v2, 4 runs (4 to 17 atoms): 17 to 73 s each on 4 vCPUs (AMD EPYC).", "ωB97X-D3(BJ) relaxations of a cation, with its vibrations, and its single points in four functionals and with spin–orbit coupling, in PySCF, 2 runs (16 to 17 atoms): 672 to 1,457 s each on 8 vCPUs (AMD EPYC).", "ωB97X-D3(BJ) relaxations of an anion, with its vibrations, and its single points in four functionals and with spin–orbit coupling, in PySCF, 2 runs (16 to 17 atoms): 2,126 to 2,650 s each on 8 vCPUs (AMD EPYC).", "search over shapes, conformers and spins, with the learned potential OrbMol-v2 (16 atoms): 47 s on 4 vCPUs (AMD EPYC).", "ωB97X-D3(BJ) relaxations of a neutral species, with its vibrations, and its single points in four functionals and with spin–orbit coupling, and its ions at that structure, its Hartree–Fock orbitals and its dipole in small fields, in PySCF, 3 runs (1 to 13 atoms): 20 to 507 s each on 4 vCPUs (AMD EPYC, Intel Xeon).", "ωB97X-D3(BJ) relaxations of a cation, with its vibrations, and its single points in four functionals and with spin–orbit coupling, in PySCF, 3 runs (1 to 13 atoms): 14 to 584 s each on 4 vCPUs (AMD EPYC).", "ωB97X-D3(BJ) relaxations of an anion, with its vibrations, and its single points in four functionals and with spin–orbit coupling, in PySCF, 2 runs (1 to 4 atoms): 13 to 550 s each on 4 vCPUs (AMD EPYC).", "ωB97X-D3(BJ) relaxations of an anion, in PySCF (13 atoms): 48 s on 4 vCPUs (AMD EPYC)."]}